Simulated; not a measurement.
{"formula": "Y0.25Bi0.75VO4", "space_group": "I4_1/amd", "property": "random alloy", "of": {"alloy": "Y1-xBixVO4", "x": 0.75}, "method": {"name": "r²SCAN on a special quasirandom cell of 96 atoms, at 0 K and without the entropy of mixing; the gap is HSE06's without spin–orbit coupling, self-consistent on one k-point, plus what a dense mesh adds in the end members, and with degenerate band edges averaged", "program": "Our DFT code, and icet 4.0 for the arrangement"}, "notes": ["A point with no name holds a band edge of an end member, and in the alloy may lie on a valley's slope.", "In our tests two codes' mixing energies differed by up to 1.3 meV per atom, which here would be 0.04 eV in the interaction parameter.", "The cell holds only 4 Y atoms, so it is a rough stand-in for a random alloy, above all for the bowing.", "The distances are means over each shared site's 8 nearest atoms.", "Coordinates of k are in the reciprocal axes of the conventional cell."], "caution": "Some of these results are doubtful; see the notes after them.", "structure": {"origin_choice": 2, "cell": {"a": 7.261, "c": 6.403}, "sites": [[{"Y": 0.25, "Bi": 0.75}, "4a", 0, 0.75, 0.125], ["V", "4b", 0, 0.25, 0.375], ["O", "16h", 0, 0.0683, 0.2047]], "relaxed_in": "r²SCAN", "starting_structure": "one between the relaxed YVO4 and BiVO4, both begun in the structure of YVO4, which is a measured one from the Crystallography Open Database"}, "values": {"band_gap_eV": 4.02, "band_gap_with_spin_orbit_eV": 3.83, "gap_type": "direct", "valence_top_at": "near k = (0, 0, 0.67)", "conduction_bottom_at": "near k = (0, 0, 0.67)", "gaps_to_the_conduction_edge_at_other_points_eV": {"Γ": 4.2, "near k = (0, 0, 0.19)": 4.28}, "bowing_at_this_x_eV": 1.11, "bowing_with_spin_orbit_eV": 1.31, "end_members_gaps_in_this_structure_eV": {"YVO4": 4.49, "BiVO4": 3.75}, "mixing_energy_meV_per_atom": 1.9, "interaction_parameter_eV_per_shared_site": 0.062, "formation_energy_eV_per_atom": -2.408, "density_g_per_cm3": 5.78, "volume_Å3_per_atom": 14.06, "volume_above_vegards_law_percent": 0.0, "mean_nearest_neighbour_distances_Å": {"Y–O": 2.38, "Bi–O": 2.44}}, "ground_state": {"method": "r²SCAN", "program": "our DFT code", "energy_above_hull_meV_per_atom": 2}, "repeats": [{"of": "a random alloy's supercell", "report": ["VASP and our DFT code each calculated the alloy's cell and its end members' again in r²SCAN, with the atoms held. The cell had fewer k-points than for its values, whose error the two codes share.", "VASP's mixing energy is 0.1 meV per atom lower, and its forces on the cell differ by up to 0.01 eV/Å.", "On those k-points the cell's gap is 3.12 eV in VASP, and 3.11 in our DFT code. HSE06 wasn't repeated."], "run_times": {"this_calculation": ["Our DFT code, r²SCAN single point with band energies (96 atoms, 1 k-point, bands at 1 k-point): 19 s on 16 vCPUs (AMD EPYC).", "Our DFT code, r²SCAN single point with band energies, 2 runs (12 atoms, bands at 1 k-point): 8 s (256 k-points) and 10 s (6×6×6 k-mesh) on 4 vCPUs (AMD EPYC)."]}}], "notes_on_the_results": {"notes": ["The gap with spin–orbit coupling is HSE06's, less the 0.19 eV that the coupling takes from r²SCAN's gap in this cell.", "The bowing is of the gap near k = (0, 0, 0.67), which is 5.65 eV in YVO4 and 3.75 in BiVO4.", "The structure is the supercell's average, in YVO4's symmetry, and the atoms lie up to 0.07 Å from its sites. A learned potential took the relaxation's first steps, and DFT finished it.", "The formation energy is relative to rhombohedral Bi, hcp Y (ferromagnetic in r²SCAN, unlike the real metal; the moments lower it by about 40 meV per atom), bcc V and O₂ molecules.", "Another structure of this formula, one built by analogy with a form of Gd₃YV₄O₁₆, in space group C222, is level with the crystal, and has nearly the same volume."], "on_the_method": {"known_error": "In our tests on 35 oxides of early transition metals to which it gave over 4 eV, HSE06's gap was always wider than the measured one, mostly an edge of absorption, by 1.0 eV on average."}}, "run_times": {"this_property": ["Our DFT code, r²SCAN single point, 7 runs (12 atoms): from 4 s (4×4×4 k-mesh, spin-polarised) to 10 s (6×6×6 k-mesh) on 4 vCPUs, summing to 49 s.", "Our DFT code, r²SCAN relaxation, 4 runs (12 atoms): from 7 s (4×4×4 k-mesh, 6 steps) to 10 s (4×4×4 k-mesh, 7 steps) on 4 vCPUs, summing to 33 s.", "Our DFT code, r²SCAN relaxation (96 atoms, 2×2×2 k-mesh, 5 steps): 90 s on 16 vCPUs (AMD EPYC).", "Our DFT code, r²SCAN single point with band energies, 8 runs (12 atoms): from 3 s (4×4×4 k-mesh, bands at 9 k-points) to 13 s (4×4×4 k-mesh, bands at 61 k-points) on 4 vCPUs, summing to 62 s.", "Our DFT code, r²SCAN single point with band energies (96 atoms, 1 k-point, bands at 6 k-points): 32 s on 16 vCPUs (AMD EPYC).", "The learned potential PET-OMat, first guess at the structure, which DFT may not use (12 atoms): 11 s on 4 vCPUs (Intel Xeon).", "The learned potential PET-MAD, relaxations of the shaken end members, with the choice of their supercell (96 atoms): 36 s on 4 vCPUs (Intel Xeon).", "Our DFT code, HSE06 single point with band energies, 4 runs (12 atoms, bands at 3 k-points): from 14 s (32 k-points) to 25 s (2×2×2 k-mesh) on 16 vCPUs (AMD EPYC), summing to 78 s.", "icet and the learned potential PET-MAD, search for a special quasirandom structure, and its relaxation to start DFT from (96 atoms): 38 s on 4 vCPUs (Intel Xeon).", "Our DFT code, r²SCAN+SOC single point with band energies, 2 runs (12 atoms, 2×2×2 k-mesh, bands at 3 k-points): 8 to 9 s each on 4 vCPUs (AMD EPYC).", "Our DFT code, r²SCAN+SOC single point with band energies (96 atoms, 1 k-point, bands at 1 k-point): 64 s on 16 vCPUs (AMD EPYC).", "Our DFT code, HSE06 single point with unfolded bands (96 atoms, 1 k-point, bands at 3 k-points): 18 min on 16 vCPUs (AMD EPYC).", "Together these used 6.3 vCPU-hours.", "Its runs, timed or not, include those on its pure end members."]}}